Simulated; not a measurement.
{"formula": "Nb2MoRh", "space_group": "P4/mmm", "property": "orbital make-up of the electronic states", "method": {"name": "r²SCAN, with Löwdin's projections of the states", "program": "our DFT code", "known_error": "In our tests on 61 crystals, our DFT code and VASP agreed within 0.05 eV on a centre and 1 point on a share nine times in ten, but another choice of orbitals often changes a share by 10 to 60% of itself, and typically moves a centre by 0.1 eV, or by 0.3 for an early metal's d and 0.7 for a metal's p."}, "notes": ["Our DFT code projects the states on free atoms' orbitals, made orthogonal by Löwdin's method, and our own script averages over energy, so counts and shares are approximate.", "A shell's centre is the mean energy of the middle 80% of its filled states, over all its element's atoms, and its marks are the means around their 10% and 90% points. Its count includes its share of the bonds, so a formally empty shell has one too.", "Energies are from the Fermi level, and states are counted down to −12 eV, or −17 for Nb 4d and Mo 4d. A shell may have gaps between its marks, so its centre is a mean and needn't be a level. Weight in a distant band can pull a mark far out, and the centre too.", "Densities of states are of both spins, and are converged to about 5%, except beside narrow peaks and in dips. Those at the Fermi level are averaged over about 0.1 eV, so beside a steep edge they take in its tail.", "The rest of the states lies in shells that aren't named, such as most elements' outer s, or in no orbital, as between the atoms. Most metals' empty p shells aren't projected on, so their neighbours' counts and shares take in part of that weight."], "structure": {"cell": {"a": 3.217, "c": 6.308}, "sites": [["Nb", "2g", 0, 0, 0.2444], ["Mo", "1c", 0.5, 0.5, 0], ["Rh", "1d", 0.5, 0.5, 0.5]], "relaxed_in": "r²SCAN", "starting_structure": "a calculated one from the Alexandria database"}, "values": {"filled_shells": {"Nb 4d": {"electrons_per_atom": 4.1, "centre_eV": -2.85, "lower_mark_eV": -4.7, "upper_mark_eV": -0.8}, "Mo 4d": {"electrons_per_atom": 5.3, "centre_eV": -2.5, "lower_mark_eV": -4.4, "upper_mark_eV": -0.9}, "Rh 4d": {"electrons_per_atom": 8.2, "centre_eV": -3.37, "lower_mark_eV": -4.8, "upper_mark_eV": -1.3}}, "states_at_the_fermi_level_per_eV_per_atom": 0.78, "mean_states_per_eV_per_atom_in_ranges_from_the_fermi_level": {"−1.5 to 0 eV": 0.7, "−0.3 to 0 eV": 0.69, "0 to 0.3 eV": 0.83, "0 to 1.5 eV": 0.98}, "shares_at_the_fermi_level_percent": {"Nb 4d": 53, "Rh 4d": 24, "Mo 4d": 10, "the rest": 13}, "states_at_the_fermi_level_per_eV_per_atom_of_its_element": {"Nb 4d": 0.82, "Mo 4d": 0.32, "Rh 4d": 0.76}}, "ground_state": {"method": "r²SCAN", "program": "our DFT code", "energy_above_hull_meV_per_atom": 25, "magnetic_order": "none"}, "notes_on_the_results": {"notes": ["Within 1.5 eV of the Fermi level the density of states, per eV and atom and averaged over about 0.1 eV, is highest (1.20) at +1.05 eV. Within 1.5 eV of the Fermi level it is lowest (0.34) at −0.40 eV."]}, "run_times": {"this_property": ["Our DFT code, r²SCAN single point with density of states (4 atoms, 726 k-points, 4,400-point k-mesh for the density of states): 21 s on 4 vCPUs (AMD EPYC)."]}}